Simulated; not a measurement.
{"formula": "RbAgPuS3", "space_group": "Cmcm", "property": "effective masses", "method": {"name": "r²SCAN+rVV10 without spin–orbit coupling or phonons, as the bare bands' conductivity masses, averaged over each edge's carriers at 300 K", "program": "The DFT code and BoltzTraP2 26.3.1", "known_error": "We have no test on magnets or on bands as narrow as its electrons', whose masses depend strongly on the functional, and whose real carriers often hop as small polarons."}, "notes": ["A carrier's mass is the harmonic mean over directions.", "The distance to the next band is the least at one k-point, among the states within 0.1 eV of the edge.", "The moments are held in their order, which a real crystal may have lost at 300 K. Another order, even of nearly the same energy, can halve or double a heavy mass.", "Values are capped at 50 mₑ. A heavier mass is only rough, and the interpolation's noise can make it far too light.", "In reality an actinide's 5f bands are much changed by spin–orbit coupling and by correlation, which are left out, so the figures for any edge that is made of them are only a rough guide.", "The remaining notes are on the crystal's structure and ground state.", "A partly filled 5f shell has several states in r²SCAN, and a calculation can end in one that is up to 0.1 eV per atom above the lowest, with another gap and another ranking of the magnetic orders.", "r²SCAN puts the filled 5f levels of plutonium too high and the empty ones too low, so the real gap may be much wider than r²SCAN's.", "r²SCAN+rVV10 can choose the wrong magnetic order, or give one to a crystal that really has none."], "caution": "Some of these results are doubtful; see the notes after them.", "structure": {"cell": {"a": 4.107, "b": 14.251, "c": 10.45}, "sites": [["Rb", "4c", 0, 0.2591, 0.25], ["Ag", "4c", 0, 0.5467, 0.25], ["Pu", "4a", 0, 0, 0], ["S", "4c", 0, 0.9414, 0.25], ["S", "8f", 0, 0.3775, 0.5381]], "relaxed_in": "r²SCAN+rVV10", "starting_structure": "a calculated one from the Open Quantum Materials Database"}, "values": {"electron_mass_mₑ": 7.5, "electron_masses_by_direction_mₑ": {"along a": 3.5, "along c": 8.6, "along b": "over 50"}, "electron_density_of_states_mass_mₑ": 6.4, "effective_density_of_conduction_states_at_300_K_per_cm3": 4.1e+20, "distance_to_the_next_conduction_band_of_its_spin_eV": 0.0, "hole_mass_mₑ": 1.8, "hole_masses_by_direction_mₑ": {"along c": 0.7, "along a": 3.7, "along b": "over 50"}, "hole_density_of_states_mass_mₑ": 2.9, "effective_density_of_valence_states_at_300_K_per_cm3": 1.2e+20, "distance_to_the_next_valence_band_of_its_spin_eV": 0.19}, "ground_state": {"method": "r²SCAN+rVV10", "program": "dft", "energy_above_hull_meV_per_atom": 0, "magnetic_order": "antiferromagnetic", "kind_of_order_is_decided_in_this_method": false}, "notes_on_the_results": {"notes": ["Electrons: 3.53 mₑ along a, 8.61 along c and over 1500 along b, with a harmonic mean of 7.49. Their density-of-states mass, with all bands and valleys, is 6.44 mₑ. At the edge's own wavevector, the next band of its spin lies 0.10 eV higher. Among the states within 0.1 eV of the edge, that vertical distance falls to zero.", "Holes: 0.70 mₑ along c, 3.68 along a and 6200 along b, with a harmonic mean of 1.76. Their density-of-states mass, with all bands and valleys, is 2.87 mₑ. At the edge's own wavevector, the next band of its spin lies 0.28 eV lower. Among the states within 0.1 eV of the edge, that vertical distance falls to about 0.19 eV.", "The gap of these bands, 0.32 eV, is well under HSE06's, 1.42, so their edges may be other states than the real ones, or have other shapes.", "The magnetic cell is twice as large as the crystal's primitive cell. That folds the bands, so the next band can be the same one, brought from another wavevector.", "The remaining notes are on the crystal's structure and ground state.", "The ground state's moments on plutonium are the spins alone, without the orbital moments that spin–orbit coupling brings. The real moments on plutonium, and their order, may be quite different, or they may vanish.", "The magnetic order is undecided, since the lowest states are too close to rank with confidence."]}, "run_times": {"this_property": ["r²SCAN+rVV10 single point with band energies, 5 runs (24 atoms, 72 k-points, spin-polarised): from 47 s (bands at 24 k-points) to 10 min (bands at 255 k-points) on 16 vCPUs, summing to 28 min.", "BoltzTraP2, band interpolation and Boltzmann transport (24 atoms, 20 bands, 393 irreducible k-points): 6 s on 4 vCPUs (AMD EPYC).", "Together these used 7.4 vCPU-hours."]}}